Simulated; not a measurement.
{"formula": "PbS", "space_group": "Fm-3m", "property": "the optical frequencies, with the atoms that move in each", "method": {"name": "lattice dynamics at Γ, starting from the crystal as relaxed in BEEF-vdW", "program": "VASP 6.6.1", "run_in": "BEEF-vdW", "as_run": ["VASP calculated the vibrations at Γ from displacements in BEEF-vdW, for the relaxed crystal."], "in_general": "The harmonic frequencies at the zone centre of the primitive cell are calculated in the ground state's own method and magnetic order, for a metal or an insulator. They leave out the longitudinal shift, anharmonicity and the rest of the zone, so they can't show that a crystal is stable. Against 15 or more crystals' measurements, r²SCAN's and HSE06's highest frequency was typically 2 or 3% off, more if soft. Our DFT code gives the force constants, or VASP the forces on displaced atoms, from which our own scripts take them. The scripts impose the crystal's symmetry and the acoustic sum rule, and find the modes."}, "notes": ["VASP calculated the vibrations at Γ from displacements in BEEF-vdW, for the relaxed crystal."], "structure": {"cell": {"a": 6.059}, "sites": [["Pb", "4a", 0, 0, 0], ["S", "4b", 0.5, 0.5, 0.5]], "relaxed_in": "BEEF-vdW", "starting_structure": "a measured one from the Crystallography Open Database"}, "values": {"lowest_optical_vibration_at_Γ_in_cm⁻¹": 27, "highest_vibration_at_Γ_without_the_longitudinal_shift_in_cm⁻¹": 27}, "notes_on_the_results": {"notes": ["Optical vibrations at Γ in cm⁻¹: 27 (×3). Its kinetic energy is 87% S and 13% Pb. In a polar crystal these are the transverse frequencies.", "Each element's frequency in cm⁻¹, if one of its atoms moved in every primitive cell, all in step, with the other atoms held, as a root mean square over sites and directions: Pb 10 and S 25. The root mean square of all the frequencies at Γ, with the three acoustic ones as zero, is 19 cm⁻¹."]}, "run_times": {"this_calculation": ["VASP, BEEF-vdW forces in one displaced cell for Γ phonons, 4 runs (2 atoms): from 33 s (9×9×9 k-mesh) to 1.9 min (14×14×14 k-mesh) on 16 vCPUs (AMD EPYC), summing to 4.1 min."]}}